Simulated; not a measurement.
{"formula": "Co3RhAl4", "space_group": "P4/mmm", "property": "relaxed structure and formation energy", "method": {"name": "r²SCAN", "program": "dft", "known_error": "On magnetic metals in our tests, it missed measured formation enthalpies by 0.08 eV per atom and volumes by 2% on average. Its competing phases and elements may have used any of our builds. Put on one zero, their energies agreed within 0.13 meV per atom in nine of ten, but about one magnetic run in fifty ended in another state."}, "notes": ["A learned potential took the relaxation's first steps, and DFT finished it. No distortion of lower symmetry was looked for, except any that an order of spins or orbitals brings, so the crystal may be unstable against one.", "The hull is built from a list of measured and predicted phases of these elements, in the same method. Most of those were relaxed by a learned potential and then loosely by DFT, which in a few left the potential's cell as it was.", "In our tests the cohesive energies of 22 transition metals missed by 0.4 eV per atom on average, and a compound carries its elements' errors in proportion.", "The states at the Fermi level are averaged over about 0.1 eV.", "A label such as Co1 counts that element's sites, in the structure's order.", "The formation energy is relative to ferromagnetic fcc Co (lower in r²SCAN than its usual form), fcc Rh and fcc Al.", "Our list of phases has no other structure of this formula, so none was compared.", "r²SCAN puts the magnetic metals Cr, Fe and Co too low in energy beside many of their compounds, so one that has been made can seem unstable, most of all where that element is among its competing phases. In our tests, the formation energies of CoSb, Co₂P, Zr₂Co, HfCo₂, FeGe, FeSi and Cr₃Si lay about 0.1 to 0.2 eV per atom above measured ones, but those of Pt's alloys with Cr or Fe (CrPt₃, FePt, FePt₃ and Fe₃Pt) lay about as far below.", "r²SCAN can give a metal moments that are too large, or that the real one lacks, and can choose the wrong order."], "caution": "Some of these results are doubtful; see the notes after them.", "structure": {"cell": {"a": 2.887, "c": 11.376}, "sites": [["Co", "1a", 0, 0, 0], ["Co", "2g", 0, 0, 0.2441], ["Rh", "1b", 0, 0, 0.5], ["Al", "2h", 0.5, 0.5, 0.1219], ["Al", "2h", 0.5, 0.5, 0.3645]], "relaxed_in": "r²SCAN", "before_relaxation": {"source": "a calculated one from the Alexandria database", "space_group": "P4/mmm", "cell": {"a": 2.901, "c": 11.518}, "sites": [["Co", "1a", 0, 0, 0], ["Co", "2g", 0, 0, 0.2441], ["Rh", "1b", 0, 0, 0.5], ["Al", "2h", 0.5, 0.5, 0.1218], ["Al", "2h", 0.5, 0.5, 0.3641]]}}, "values": {"formation_energy_eV_per_atom": -0.687, "energy_above_hull_meV_per_atom": 7, "cohesive_energy_eV_per_atom": 4.94, "band_gap_eV": 0.0, "states_at_fermi_level_per_eV_per_atom": 0.22, "unenhanced_sommerfeld_coefficient_mJ_per_K2_per_mol_of_atoms": 0.53, "density_g_per_cm3": 6.79, "volume_Å3_per_atom": 11.85, "magnetic_order": "ferrimagnetic", "kind_of_order_is_decided_in_this_method": false, "net_moment_μB_per_formula_unit": 0.26, "dimensions_of_bonding": 3, "is_polar": false, "nearest_neighbours_Å": {"Co–Al": 2.46, "Rh–Al": 2.56}, "neighbours": {"Co1": "8 Al at 2.47 Å and 6 Co (2 at 2.78 and 4 at 2.89 Å)", "Co2": "8 Al (4 at 2.46 and 4 at 2.47 Å), 5 Co (1 at 2.78 and 4 at 2.89 Å) and 1 Rh at 2.91 Å", "Rh": "8 Al at 2.56 Å, 4 Rh at 2.89 Å and 2 Co at 2.91 Å", "Al1": "8 Co at 2.47 Å and 6 Al (1 at 2.76, 1 at 2.77 and 4 at 2.89 Å)", "Al2": "4 Co at 2.46 Å, 4 Rh at 2.56 Å and 5 Al (1 at 2.76 and 4 at 2.89 Å)"}, "lowest_mixture_of_other_formulas": [{"formula": "CoAl", "space_group": "Pm-3m", "share_of_atoms": 0.75, "formation_energy_eV_per_atom": -0.537, "structure_is_from": "the Materials Project"}, {"formula": "RhAl", "space_group": "Pm-3m", "share_of_atoms": 0.25, "formation_energy_eV_per_atom": -1.167, "structure_is_from": "the Materials Project"}], "energy_above_that_mixture_meV_per_atom": 7}, "notes_on_the_results": {"notes": ["Another order lies about as low in the rougher runs, and the net moment is small, so the kind of order isn't decided.", "The relaxed crystal is itself among the listed phases, one from Alexandria.", "Its electrons could fill whole bands, but these overlap the next by at least 1.48 eV."]}, "run_times": {"relaxation_and_ground_state": ["The learned potential PET-OMat, first guess at the structure, which DFT may not use (8 atoms): 6 s on 4 vCPUs (AMD EPYC).", "r²SCAN single point, 2 runs (spin-polarised): 39 s (16 atoms, 256 k-points, light settings) and 63 s (8 atoms, 98 k-points) on 4 vCPUs (AMD EPYC).", "r²SCAN relaxation, 7 runs (spin-polarised): from 10 s (8 atoms, 392 k-points, 5 steps) to 24 s (16 atoms, 576 k-points, 4 steps) on 16 vCPUs (AMD EPYC), summing to 2.1 min.", "r²SCAN single point, 12 runs: from 10 s (8 atoms, 484 k-points, light settings) to 52 s (16 atoms, 242 k-points, spin-polarised, light settings) on 4 vCPUs (AMD EPYC), summing to 4.8 min.", "r²SCAN single point, 8 runs (16 atoms, spin-polarised): from 13 s (256 k-points, light settings) to 27 s (576 k-points) on 16 vCPUs, summing to 2.3 min.", "r²SCAN single point with band energies (8 atoms, 1,152 k-points, bands at 207 k-points, spin-polarised): 19 s on 16 vCPUs (AMD EPYC).", "Together these used 1.7 vCPU-hours."]}}